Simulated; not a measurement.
{"material": "amorphous SiO₂/largely crystalline HfO₂ with an oxide layer of 75% Ra and 25% Dy", "family": "dipole layers between amorphous silica and largely crystalline hafnia", "design": {"dopant": "Ra", "codopant": "Dy", "share": 25}, "added_cations_1e14_per_cm2": {"Dy": 1.81, "Ra": 5.44}, "method": "Learned potentials made this structure. NEP89 quenched the two films, and PET-MAD relaxed them, and then, with every mass set to 25 u, melted the middle of the stack at 5000 K, held it at 3200 K for 4.5 ps, cooled it to 1400 K in 9 ps and then to 100 K, and relaxed it. r²SCAN in our DFT code at 500 eV (PAW, Γ point, dipole correction) then relaxed it for up to 12 steps, towards 0.12 eV/Å. Atoms tagged 0 stayed where the potentials put them, and those tagged 2 moved as one body. The undoped stacks' and crystalline oxides' values were calculated beforehand in our DFT code, with the same PAW files. A threshold shift is the vacuum step of a blank, which is the same stack with a layer of HfO₂, less this stack's. The learned potential is poor for open 4f shells, so it melted Y in place of Dy, and only the DFT relaxation tells the two apart. There Dy is trivalent, with its 4f electrons held in the core, so their levels are left out of the gap.", "check_against_measurements": "This method missed its check: for six elements, differences between mean shifts were 0.32 V off, where 0.25 was allowed and predicting no change gives 0.44. That supports a large change's direction, and not its size. The other quantities are unchecked. Measured with Dy alone, in other stacks: about −0.25 V from a 1 nm cap, of which an unknown share reached the interface (Van Elshocht et al., Journal of Vacuum Science and Technology B 27, 209, 2009). No measured shift was compared for Ra.", "limits": "There is no silicon channel, gate metal or fixed charge, and the layer was put at the interface by hand. The potentials have no explicit long-range electrostatics. PET-MAD's energies favour large dipoles more than r²SCAN's do, so it probably exaggerates differences between layers. The slab's free faces can set its gap. The melt's height is fixed by an assumed volume for each oxide, which the added thickness mostly repeats.", "note": "This is one small glass. Its step scatters from glass to glass by 0.6 to 1.2 V, depending on the layer, so only the mean of many is a prediction. A state's shares are as our DFT code divides it among the atoms, and another division would give other shares.", "caution": "Some of these results are doubtful; see the notes after them.", "zero_of_the_shifts": "The blank only adds HfO₂ to HfO₂, which should shift nothing, yet its vacuum step lies 0.26 ± 0.05 V from that of the stack with no layer, for an unknown cause. So the zero of these shifts is unsure by about that much, and those from the blank were mostly more negative than the measured ones.", "threshold_shift_of_all_cells_V": {"mean": -1.025, "standard_error": 0.08, "cells": 124, "mean_from_the_stack_with_no_layer": -0.768}, "r2SCAN": {"vacuum_step_hafnia_less_silica_eV": 0.538, "slab_gap_eV": 3.491, "highest_filled_state_shares": {"O": 0.95, "Si": 0.0, "Hf": 0.04, "Ra": 0.0, "Dy": 0.0}, "lowest_empty_state_shares": {"O": 0.69, "Si": 0.27, "Hf": 0.0, "Ra": 0.04, "Dy": 0.0}, "threshold_shift_V": -1.961, "largest_force_left_eV_per_angstrom": 0.071, "dopants": {"Dy": {"effective_coordination_number": 6.12, "oxygen_bond_angstrom": 2.301, "share_of_its_oxygens_on_Si": 0.18, "share_of_its_oxygens_on_Hf": 0.82}, "Ra": {"effective_coordination_number": 5.64, "oxygen_bond_angstrom": 2.78, "share_of_its_oxygens_on_Si": 0.57, "share_of_its_oxygens_on_Hf": 0.5}}, "Si_O_Si_bridges": 43, "oxygens_on_one_Si": 10, "O_O_bonds": 0}, "structure_from_the_learned_potentials": {"cell_angstrom": [10.5, 10.5, 30.0], "elements": "O O Si O O O O O O Si Si O Si Si Si O O O Si O O O Si O O O Si Si O O Si O O O Si O Si O O Si O O O O O Si O Si O Si Si O O Si Si Si O O O O O Si O O O O Si Si O O O O Hf Hf O Hf O O Hf O Hf O O Hf Hf O Hf O Hf O O O O O O Hf O O O O O Hf O Hf O O Hf Hf O O Hf O O O O O O O O O Hf O O O O Hf O O Hf Hf Hf O O Hf O Hf Hf O O O O O Hf O O Ra O Ra O O O Ra O O Ra O Dy Ra Ra Dy O", "tags": "10000100011111010100010000011110100100011101110110011100100100010010101011121212111122212122221111112211112121212221212212112212111122222222112211111111111111111", "positions_angstrom": [[5.074, 4.519, 10.272], [2.27, 1.735, 8.507], [4.449, 5.534, 6.309], [8.019, 7.15, 5.317], [8.524, 3.012, 6.541], [0.005, 5.532, 10.608], [5.318, 6.712, 5.568], [0.569, 9.319, 8.757], [6.514, 10.289, 7.807], [1.915, 2.144, 10.065], [4.448, 9.803, 9.843], [5.575, 8.652, 9.655], [0.819, 1.12, 12.798], [5.214, 6.881, 16.081], [6.81, 8.898, 8.624], [5.862, 7.128, 14.584], [5.598, 1.404, 5.944], [8.323, 9.036, 9.3], [6.651, 0.181, 6.209], [6.735, 7.722, 7.515], [9.37, 0.597, 7.96], [3.876, 4.091, 12.656], [8.494, 4.187, 7.654], [1.124, 5.967, 8.432], [9.398, 8.479, 7.008], [2.342, 7.92, 7.286], [1.857, 1.486, 6.919], [0.353, 4.678, 9.258], [3.767, 9.994, 11.348], [0.894, 7.16, 12.468], [6.295, 7.281, 13.029], [7.057, 4.287, 8.354], [7.809, 6.966, 12.802], [2.818, 5.676, 6.215], [5.484, 4.293, 8.699], [2.796, 5.903, 11.135], [4.62, 2.615, 6.442], [8.17, 0.663, 5.772], [8.886, 5.684, 7.238], [5.976, 10.307, 13.607], [6.408, 7.399, 17.122], [7.48, 0.15, 14.02], [1.88, 10.378, 6.687], [5.338, 1.11, 12.693], [1.491, 3.681, 9.809], [1.209, 5.798, 11.717], [4.791, 5.529, 7.905], [2.429, 3.629, 13.382], [4.901, 10.17, 14.79], [1.972, 9.331, 7.921], [1.638, 6.504, 6.966], [1.239, 4.491, 12.696], [10.369, 6.782, 17.183], [4.249, 5.21, 11.506], [9.27, 1.555, 6.637], [6.573, 7.714, 5.895], [5.966, 8.906, 12.706], [0.367, 1.914, 6.36], [4.869, 4.063, 5.71], [9.98, 1.398, 13.673], [4.868, 2.918, 8.043], [9.285, 6.987, 6.355], [3.149, 9.836, 8.913], [5.273, 0.717, 9.998], [9.59, 3.572, 8.682], [6.321, 9.27, 5.422], [4.432, 1.055, 11.363], [9.541, 9.507, 8.264], [3.91, 7.848, 16.248], [3.066, 2.214, 6.122], [3.326, 2.129, 10.904], [0.346, 6.641, 5.964], [4.861, 4.38, 20.495], [8.4, 4.576, 20.445], [10.223, 0.562, 21.087], [3.146, 0.843, 23.146], [6.635, 0.609, 21.019], [8.395, 9.935, 22.667], [4.938, 9.812, 20.568], [6.644, 7.53, 24.68], [10.126, 2.113, 18.815], [6.597, 5.914, 20.955], [10.133, 5.846, 20.93], [8.433, 1.5, 15.336], [10.145, 6.091, 23.157], [3.141, 4.717, 24.631], [8.399, 3.426, 24.254], [9.912, 1.659, 16.758], [4.897, 8.678, 24.251], [8.6, 0.733, 19.036], [1.397, 7.207, 22.865], [4.894, 1.962, 22.86], [4.896, 7.209, 22.862], [3.143, 9.967, 24.614], [10.131, 3.313, 20.553], [8.448, 10.032, 20.604], [3.129, 3.255, 20.697], [1.216, 0.626, 18.937], [1.184, 10.066, 13.066], [4.718, 8.448, 18.98], [10.144, 7.529, 24.68], [3.146, 6.09, 23.157], [3.128, 0.593, 20.801], [1.412, 4.332, 20.582], [1.502, 3.165, 18.668], [6.685, 3.438, 20.571], [6.645, 6.093, 23.154], [3.167, 1.827, 19.04], [10.149, 2.277, 24.674], [7.696, 3.198, 15.054], [8.396, 8.681, 24.252], [4.739, 5.9, 19.091], [8.4, 4.685, 22.674], [1.4, 1.961, 22.855], [1.391, 9.933, 22.667], [3.348, 0.915, 17.097], [6.648, 9.973, 24.623], [3.139, 8.62, 21.019], [4.901, 9.934, 22.668], [10.15, 4.719, 24.632], [1.344, 9.822, 20.508], [3.146, 2.273, 24.68], [8.324, 6.226, 19.022], [1.56, 5.849, 19.224], [4.891, 4.683, 22.675], [4.895, 3.426, 24.256], [8.524, 3.491, 18.596], [6.646, 4.72, 24.625], [3.162, 7.229, 19.655], [6.432, 7.071, 19.23], [10.352, 7.018, 19.13], [3.18, 5.795, 21.101], [8.394, 7.21, 22.863], [10.147, 0.842, 23.147], [6.645, 2.28, 24.676], [1.396, 8.677, 24.252], [6.645, 0.844, 23.149], [3.148, 7.527, 24.683], [10.145, 9.971, 24.622], [8.397, 1.961, 22.861], [1.598, 8.378, 18.928], [4.723, 3.137, 18.717], [1.398, 3.426, 24.253], [1.396, 4.682, 22.672], [4.956, 5.314, 16.2], [2.211, 5.372, 16.761], [2.115, 2.032, 13.266], [9.394, 8.827, 12.15], [5.158, 6.413, 12.164], [0.845, 1.395, 11.084], [4.992, 0.533, 18.99], [8.311, 5.425, 16.327], [9.924, 8.695, 20.162], [6.818, 1.016, 16.692], [5.027, 2.794, 15.39], [2.616, 3.857, 14.923], [6.726, 1.953, 18.94], [3.052, 8.387, 13.354], [1.202, 10.197, 16.487], [5.058, 9.944, 17.028], [6.867, 8.705, 20.261]]}, "structure_after_r2SCAN": {"cell_angstrom": [10.5, 10.5, 30.0], "elements": "O O Si O O O O O O Si Si O Si Si Si O O O Si O O O Si O O O Si Si O O Si O O O Si O Si O O Si O O O O O Si O Si O Si Si O O Si Si Si O O O O O Si O O O O Si Si O O O O Hf Hf O Hf O O Hf O Hf O O Hf Hf O Hf O Hf O O O O O O Hf O O O O O Hf O Hf O O Hf Hf O O Hf O O O O O O O O O Hf O O O O Hf O O Hf Hf Hf O O Hf O Hf Hf O O O O O Hf O O Ra O Ra O O O Ra O O Ra O Dy Ra Ra Dy O", "tags": "10000100011111010100010000011110100100011101110110011100100100010010101011121212111122212122221111112211112121212221212212112212111122222222112211111111111111111", "positions_angstrom": [[5.105, 4.595, 10.249], [2.27, 1.735, 8.507], [4.449, 5.534, 6.309], [8.019, 7.15, 5.317], [8.524, 3.012, 6.541], [0.037, 5.57, 10.618], [5.318, 6.712, 5.568], [0.569, 9.319, 8.757], [6.514, 10.289, 7.807], [1.996, 2.198, 10.051], [4.462, 9.86, 9.828], [5.553, 8.672, 9.621], [0.974, 1.256, 12.754], [5.435, 7.243, 15.88], [6.81, 8.898, 8.624], [5.928, 7.512, 14.328], [5.598, 1.404, 5.944], [8.323, 9.044, 9.287], [6.651, 0.181, 6.209], [6.735, 7.722, 7.515], [9.37, 0.597, 7.96], [3.95, 4.306, 12.624], [8.494, 4.187, 7.654], [1.124, 5.967, 8.432], [9.398, 8.479, 7.008], [2.342, 7.92, 7.286], [1.857, 1.486, 6.919], [0.357, 4.695, 9.292], [3.826, 10.161, 11.327], [0.946, 7.301, 12.434], [6.391, 7.525, 12.784], [7.057, 4.287, 8.354], [7.88, 7.107, 12.559], [2.818, 5.676, 6.215], [5.484, 4.293, 8.699], [2.815, 6.023, 11.046], [4.62, 2.615, 6.442], [8.17, 0.663, 5.772], [8.886, 5.684, 7.238], [6.178, 10.533, 13.387], [6.682, 7.791, 16.816], [7.692, 0.35, 13.8], [1.88, 10.378, 6.687], [5.567, 1.344, 12.464], [1.52, 3.71, 9.773], [1.251, 5.934, 11.703], [4.791, 5.529, 7.905], [2.527, 3.777, 13.355], [5.097, 10.405, 14.551], [1.972, 9.331, 7.921], [1.638, 6.504, 6.966], [1.322, 4.656, 12.713], [10.66, 7.39, 16.83], [4.283, 5.386, 11.439], [9.27, 1.555, 6.637], [6.573, 7.714, 5.895], [6.168, 9.161, 12.421], [0.367, 1.914, 6.36], [4.869, 4.063, 5.71], [10.103, 1.649, 13.48], [4.868, 2.918, 8.043], [9.285, 6.987, 6.355], [3.149, 9.836, 8.913], [5.298, 0.767, 9.847], [9.59, 3.572, 8.682], [6.321, 9.27, 5.422], [4.545, 1.197, 11.245], [9.541, 9.507, 8.264], [4.106, 8.171, 16.114], [3.066, 2.214, 6.122], [3.451, 2.282, 10.788], [0.346, 6.641, 5.964], [5.155, 4.819, 20.166], [8.723, 5.023, 20.104], [10.538, 0.999, 20.787], [3.467, 1.299, 22.827], [6.953, 1.069, 20.709], [8.717, 10.391, 22.348], [5.263, 10.249, 20.265], [6.966, 7.986, 24.362], [10.426, 2.551, 18.471], [6.928, 6.38, 20.649], [10.447, 6.299, 20.611], [8.647, 1.792, 15.126], [10.467, 6.546, 22.838], [3.463, 5.172, 24.312], [8.72, 3.882, 23.935], [10.159, 1.991, 16.484], [5.218, 9.134, 23.933], [8.903, 1.193, 18.758], [1.718, 7.663, 22.546], [5.216, 2.417, 22.542], [5.217, 7.665, 22.544], [3.465, 10.423, 24.295], [10.429, 3.765, 20.231], [8.765, 10.479, 20.298], [3.427, 3.709, 20.386], [1.528, 1.091, 18.661], [1.308, 10.242, 13.178], [5.054, 8.887, 18.694], [10.465, 7.985, 24.361], [3.467, 6.546, 22.839], [3.44, 1.039, 20.505], [1.709, 4.789, 20.244], [1.797, 3.628, 18.358], [6.994, 3.908, 20.244], [6.966, 6.549, 22.836], [3.458, 2.245, 18.721], [10.471, 2.732, 24.355], [7.956, 3.504, 14.869], [8.717, 9.136, 23.933], [5.067, 6.345, 18.792], [8.722, 5.141, 22.356], [1.721, 2.416, 22.536], [1.712, 10.388, 22.348], [3.65, 1.285, 16.853], [6.969, 10.428, 24.305], [3.466, 9.057, 20.709], [5.222, 10.389, 22.349], [10.472, 5.175, 24.313], [1.657, 10.277, 20.197], [3.467, 2.729, 24.362], [8.645, 6.656, 18.676], [1.847, 6.314, 18.885], [5.212, 5.139, 22.356], [5.216, 3.882, 23.937], [8.828, 3.929, 18.264], [6.967, 5.175, 24.307], [3.475, 7.68, 19.33], [6.768, 7.506, 18.93], [10.648, 7.486, 18.788], [3.482, 6.248, 20.774], [8.716, 7.665, 22.544], [10.469, 1.297, 22.829], [6.967, 2.735, 24.358], [1.717, 9.132, 23.933], [6.967, 1.3, 22.83], [3.469, 7.983, 24.364], [10.466, 10.426, 24.304], [8.718, 2.416, 22.542], [1.911, 8.845, 18.642], [5.027, 3.565, 18.405], [1.72, 3.881, 23.934], [1.717, 5.137, 22.353], [5.204, 5.676, 15.967], [2.445, 5.793, 16.455], [2.27, 2.195, 13.099], [9.467, 9.107, 12.161], [5.197, 6.642, 11.983], [0.972, 1.388, 11.03], [5.299, 0.975, 18.72], [8.586, 5.84, 15.912], [10.225, 9.157, 19.816], [7.065, 1.298, 16.453], [5.26, 3.142, 15.257], [2.717, 3.927, 14.897], [7.024, 2.384, 18.65], [3.207, 8.503, 13.361], [1.452, 10.435, 16.291], [5.316, 10.327, 16.787], [7.199, 9.161, 19.934]]}, "notes_on_the_results": {"known_limit": "Where our DFT code holds a lanthanide's 4f shell in the core, it uses pslibrary's PAW files with an added f projector. That projector was set by agreement with VASP, so a repeat in VASP isn't wholly independent. "}, "run_times": ["melt and quench of 2 cells with the learned potential PET-MAD, 64 runs (161 atoms): 2,037 to 5,938 s each on 4 vCPUs (AMD EPYC, Intel Xeon).", "r²SCAN relaxation in our DFT code, 127 runs (161 atoms): 320 to 2,757 s each on 16 vCPUs (AMD EPYC, Intel Xeon).", "HSE06 single point in our DFT code, 4 runs (161 atoms): 553 to 1,303 s each on 16 vCPUs (AMD EPYC, Intel Xeon)."]}